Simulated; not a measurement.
{"formula": "HfTi4N4", "space_group": "I4/m", "property": "Bader charges", "method": {"name": "r²SCAN, with Bader's analysis of the density", "program": "our DFT code", "known_error": "In our tests on over 100 crystals, our DFT code's and VASP's mean charges of an element differed by 0.01 e in the median, and by about 0.3 e at most, in perchlorates, where our DFT code's match a calculation with all the electrons."}, "notes": ["A Bader charge is not an oxidation state: in a salt it's usually smaller, and in an alloy it also counts how the atoms share the space.", "Our own script averages the atoms' charges, and gives any maximum of the density on a bond between two like atoms of a non-metal or metalloid to those atoms.", "Electrons between the atoms, as in an electride, count as an atom's unless the density has a maximum there.", "The values leave out spin–orbit coupling."], "values": {"mean_charges_e": {"Hf": 1.32, "Ti": 1.58, "N": -1.91}, "mean_basin_volumes_Å3": {"Hf": 15.4, "Ti": 9.2, "N": 11.5}}, "structure": {"cell": {"a": 6.834, "c": 4.221}, "sites": [["Hf", "2a", 0, 0, 0], ["Ti", "8h", 0.1849, 0.3932, 0], ["N", "8h", 0.1027, 0.695, 0]], "relaxed_in": "r²SCAN", "starting_structure": "a calculated one from the Alexandria database"}, "ground_state": {"method": "r²SCAN", "program": "our DFT code", "energy_above_hull_meV_per_atom": 47, "magnetic_order": "none"}, "run_times": {"this_property": ["Our DFT code, r²SCAN single point with Bader charges (9 atoms, 864 k-points): 21 s on 4 vCPUs (AMD EPYC)."]}}